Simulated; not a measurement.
{"formula": "CuAg8", "space_group": "C2/m", "property": "electric field gradients and quadrupole couplings", "method": {"name": "r²SCAN", "program": "dft", "known_error": "In our tests on 74 crystals, 83 quadrupole couplings of various elements lay typically 10% from the measured ones, and within 25% four times in five, though small ones can be far off."}, "notes": ["The gradients are for atoms at rest. Vzz is the tensor's principal value of largest size. A coupling is the size of eQVzz/h, for the isotope's tabulated quadrupole moment Q (Stone, IAEA, INDC(NDS)-0833, 2021). A site's number counts its element's sites in the structure's order."], "caution": "Some of these results are doubtful; see the notes after them.", "structure": {"cell": {"a": 14.781, "b": 2.886, "c": 7.042, "beta": 91.87}, "sites": [["Cu", "2a", 0, 0, 0], ["Ag", "4i", 0.1099, 0, 0.6578], ["Ag", "4i", 0.2219, 0, 0.3292], ["Ag", "4i", 0.339, 0, 0.0068], ["Ag", "4i", 0.4474, 0, 0.6843]], "relaxed_in": "r²SCAN", "starting_structure": "a calculated one from the Open Quantum Materials Database"}, "values": {"sites": {"Cu": {"Vzz_1e21_V_per_m2": -0.38, "asymmetry": 0.33, "Vzz_axis": "at 38° to its shortest bond (to Ag)", "isotope": "63Cu", "quadrupole_coupling_size_MHz": 2.03, "highest_NQR_line_MHz": 1.03}, "Ag1": {"Vzz_1e21_V_per_m2": 0.44, "asymmetry": 0.25}, "Ag2": {"Vzz_1e21_V_per_m2": -0.31, "asymmetry": 0.35}, "Ag3": {"Vzz_1e21_V_per_m2": -0.67, "asymmetry": 0.88}, "Ag4": {"Vzz_1e21_V_per_m2": null}}}, "ground_state": {"method": "r²SCAN", "program": "dft", "energy_above_hull_meV_per_atom": 41, "magnetic_order": "none"}, "notes_on_the_results": {"notes": ["In 10²¹ V/m², Vzz comes out as +0.34 (asymmetry 0.39) at Ag4. That isn't given as a value, since it changes much with the k-points.", "At Cu, a coarser mesh of k-points changes the gradient by 23%.", "By Löwdin's projections, Cu's d orbitals hold 9.85 electrons, and dxy + dx²−y² − (dxz + dyz)/2 − dz² is 0.00, with z along the axis of Vzz. These counts move charge from anions to cations, so they compare only between sites with like neighbours, and to about 0.03 electron. A positive imbalance makes Vzz more positive, but uneven p orbitals, which aren't counted, often outweigh it.", "At Ag1, Ag2 and Ag3, a coarser mesh of k-points may change the gradient by up to a quarter, or by 0.04 × 10²¹ V/m² where it is small.", "Where the asymmetry is near 1, Vzz's sign and axis say little.", "The remaining notes are on the crystal's structure and ground state.", "Another structure of this formula, one from OQMD in space group I4/mmm, lies 10 meV per atom below the crystal."]}, "run_times": {"this_property": ["r²SCAN single point with electric field gradients, 2 runs (9 atoms): 33 s (1,500 k-points) and 58 s (2,560 k-points) on 16 vCPUs (Intel Xeon).", "r²SCAN single point (9 atoms, 648 k-points): 10 s on 16 vCPUs (AMD EPYC).", "Together these used 27 vCPU-minutes."]}}